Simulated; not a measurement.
{"formula": "Zn2TeSe", "space_group": "P3m1", "property": "point defect", "of": {"defect": "Zn vacancy", "site": ["Zn", "1a", 0, 0, 0]}, "method": {"name": "HSE06 supercell at one k-point, with the atoms held where r²SCAN+rVV10 left them after a search in PBEsol, and corrected for its size", "program": "VASP 6.6.1, with our DFT code for the band gap and the permittivities, and pydefect 0.10.1 for the correction"}, "notes": ["Charges from +2 to −2 were calculated, in a supercell of 48 atoms whose images lie 10.7 Å apart. There, at one mean-value k-point, away from Γ, VASP relaxed 20 defect structures with PBEsol, and then, with r²SCAN+rVV10, the best at each charge that the defect held. A relaxation stops, often at its first step in the second functional, once it is predicted to gain under 4 meV more in the first or 8 meV in the second, and that gain is counted. One that runs out of steps may have up to 50 meV left. The size correction (after Kumagai and Oba) uses a static permittivity of 9.7 to 10.1 by axis. Of two sites it is on the one that is lowest at a charge of −2, by 0.16 eV in PBEsol. Its other charges were started only there, and on another site its levels may differ.", "At a charge of 0 or above, the vacancy's holes can bond the anions around it in many ways. So further starting structures brought those anions together, or moved one towards the empty site. The most promising new structures, if any, were also relaxed in r²SCAN+rVV10, and count where it finds them clearly lower. A still lower one isn't ruled out.", "The remaining notes are on the crystal's structure and ground state.", "Without spin–orbit coupling, a narrow gap in r²SCAN+rVV10 of a compound of Sb, Te, Hg or Tl can be too wide as well as too narrow.", "With spin–orbit coupling a gap in r²SCAN+rVV10 is usually too narrow, so it needn't be nearer the real one than the gap without."], "caution": "Some of these results are doubtful; see the notes after them.", "values": {"host_band_gap_eV": 1.5, "stable_charges": [0, -1, -2], "further_charges_may_be_stable": true, "transition_levels": [{"charges": "0/-1", "above_valence_band_eV": null, "below_conduction_band_eV": null}, {"charges": "-1/-2", "above_valence_band_eV": null, "below_conduction_band_eV": null}]}, "structure": {"cell": {"a": 4.139, "c": 6.809}, "sites": [["Zn", "1a", 0, 0, 0], ["Zn", "1b", "1/3", "2/3", 0.4679], ["Te", "1a", 0, 0, 0.613], ["Se", "1b", "1/3", "2/3", 0.1092]], "relaxed_in": "r²SCAN+rVV10", "starting_structure": "a calculated one from the Alexandria database"}, "ground_state": {"method": "r²SCAN+rVV10", "program": "our DFT code", "energy_above_hull_meV_per_atom": 36, "magnetic_order": "none"}, "notes_on_the_results": {"notes": ["VASP then ran HSE06 on two of the defect's structures and on the perfect cell, with the atoms held. Those are the states that were stable in r²SCAN or might become so, and the hybrid hasn't tested any other charge. The valence-band top is the perfect cell's highest level, moved by r²SCAN's step from its k-point to the true top, and the gap of 1.5 eV is HSE06's by our DFT code. These values leave out spin–orbit coupling, which narrows the ground state's gap by 0.26 eV.", "A carrier is widely spread in the hybrid. In so small a cell its exchange with itself and the size correction then make its level too deep, so that isn't settled. In our tests such acceptors came out 0.15 to 0.35 eV deeper than measured.", "As the Fermi level rises through the gap, the defect's charge goes from 0 to −1, then −2. (0/−1) isn't settled: at a charge of 0, a further hole may well be held like the one before it, but this method can't show by how much. (−1/−2) isn't settled, and came out 0.37 eV above the valence-band top and 1.13 eV below the conduction-band bottom. It isn't known whether the defect can turn positive.", "Counting from the valence-band top, the study from r²SCAN+rVV10's energies, in the same gap, has (0/−1) not settled; (−1/−2) not settled. Not all of that study's levels are settled.", "At a charge of −2, its 3 nearest Se (at first 2.50 Å away) move by under 0.05 Å on average, and its nearest Te (at first 2.63 Å away) moves about 0.25 Å inwards. At a charge of −1, with one unpaired electron and 56% of the atoms' spin on seven Te, its 3 nearest Se (at first 2.50 Å away) move by under 0.05 Å on average, and its nearest Te (at first 2.63 Å away) moves about 0.25 Å inwards.", "At a charge of −1 a carrier has a wide orbital, which in so small a cell gains up to 0.11 eV too much by exchange with itself, so it may be bound that much less.", "The remaining notes are on the crystal's structure and ground state.", "Another structure of this formula, one from Alexandria in space group I-42d, lies 22 meV per atom below the crystal."], "on_the_method": {"known_error": "This sort of defect wasn't checked systematically, but donors' levels deeper than 0.1 eV were 0.3 eV from measured ones on average, and anion vacancies' 0.5 eV."}}, "run_times": {"this_property": ["Our DFT code, r²SCAN single point, 2 runs (4 atoms): 5 s (144 k-points) and 7 s (450 k-points) on 4 vCPUs (AMD EPYC).", "Our DFT code, r²SCAN single point with band energies, 2 runs (4 atoms, 144 k-points): 5 s (bands at 4 k-points) and 9 s (bands at 82 k-points) on 4 vCPUs (AMD EPYC).", "Our DFT code, HSE06 single point (4 atoms, 196 k-points): 19 s on 16 vCPUs (AMD EPYC).", "Our DFT code, r²SCAN single point with band energies (4 atoms, 240 k-points, bands at 4 k-points): 5 s on 4 vCPUs (AMD EPYC).", "Our DFT code, r²SCAN DFPT Γ-point phonons, permittivity and Born charges with their ground state (4 atoms, 288 k-points, 972-point k-mesh for the density and further k-points of its own for the field's response): 25 s on 16 vCPUs (AMD EPYC).", "pydefect, finite-size charge corrections, 18 runs: 2 to 3 s each on 4 vCPUs (AMD EPYC), summing to 38 s.", "Its runs, timed or not, include those on the perfect crystal, and the semilocal search for the defect's structures."]}}